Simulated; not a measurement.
{"formula": "Mn3Sn(PO4)6", "space_group": "P1", "property": "magnetic ground state among collinear orders", "method": {"name": "r²SCAN+U (U = 1.7 eV on Mn)", "program": "dft", "known_error": "On oxides and halides with a U in our tests, it told rightly whether a magnet has a net moment or is an antiferromagnet in 158 of 184, missed measured ordered moments by 0.3 μB on average, and gave an order to 10 of 11 that really have none. Its competing phases and elements may have used any of our builds. Put on one zero, their energies agreed within 0.13 meV per atom in nine of ten, but about one magnetic run in fifty ended in another state."}, "notes": ["The moments are spins alone, and a site's is that within a sphere whose radius is about 0.4 of its atom's shortest bond.", "A label such as Mn2 counts that element's sites, in the structure's order.", "The values with spin–orbit coupling rest on a further run, with no atom moved and the spins started along c. All the others leave it out.", "In our tests on oxides, the gap in r²SCAN with a U missed measured ones by 0.5 eV on average, and was about as often too wide as too narrow."], "caution": "Some of these results are doubtful; see the notes after them.", "structure": {"cell": {"a": 8.186, "b": 8.209, "c": 8.637, "alpha": 61.69, "beta": 89.78, "gamma": 60.17}, "sites": [["Mn", "1a", 0, 0, 0], ["Mn", "1a", 0.2105, 0.577, 0.6297], ["Mn", "1a", 0.7126, 0.5916, 0.1074], ["Sn", "1a", 0.499, 0.018, 0.4697], ["P", "1a", 0.0955, 0.0883, 0.2974], ["P", "1a", 0.3173, 0.0859, 0.8084], ["P", "1a", 0.3974, 0.518, 0.3008], ["P", "1a", 0.6014, 0.503, 0.8111], ["P", "1a", 0.8303, 0.7826, 0.3029], ["P", "1a", 0.8966, 0.7922, 0.8056], ["O", "1a", 0.1029, 0.6681, 0.7878], ["O", "1a", 0.1143, 0.0637, 0.1301], ["O", "1a", 0.1531, 0.8698, 0.4726], ["O", "1a", 0.1675, 0.0214, 0.8473], ["O", "1a", 0.2029, 0.6993, 0.139], ["O", "1a", 0.2309, 0.1589, 0.3113], ["O", "1a", 0.2427, 0.3028, 0.7987], ["O", "1a", 0.3434, 0.1123, 0.6268], ["O", "1a", 0.36, 0.4883, 0.4824], ["O", "1a", 0.4576, 0.4433, 0.7907], ["O", "1a", 0.4735, 0.3077, 0.3016], ["O", "1a", 0.5144, 0.9013, 0.9676], ["O", "1a", 0.5446, 0.5864, 0.265], ["O", "1a", 0.5571, 0.7098, 0.635], ["O", "1a", 0.5862, 0.5347, 0.9748], ["O", "1a", 0.621, 0.9047, 0.3115], ["O", "1a", 0.7434, 0.9384, 0.6188], ["O", "1a", 0.8132, 0.3119, 0.8502], ["O", "1a", 0.8517, 0.9687, 0.1577], ["O", "1a", 0.8601, 0.6176, 0.2502], ["O", "1a", 0.8662, 0.6125, 0.9488], ["O", "1a", 0.8772, 0.9496, 0.8629], ["O", "1a", 0.8811, 0.2727, 0.2607], ["O", "1a", 0.9814, 0.6494, 0.4913]], "relaxed_in": "r²SCAN+U (U = 1.7 eV on Mn)", "starting_structure": "a calculated one from the Materials Project"}, "values": {"magnetic_order": "antiferromagnetic", "kind_of_order_is_decided_in_this_method": false, "net_moment_μB_per_formula_unit": 0.0, "site_moments_μB": {"Mn2": [2.56, -2.56], "Mn1": [2.47, -2.47], "Mn3": [2.56, -2.56], "O4": [0.17, -0.17], "O22": [0.03, -0.03], "O18": [0.15, -0.15], "O24": [0.03, -0.03], "O3": [0.08, -0.08], "O9": [0.08, -0.08], "O15": [0.13, -0.13], "O12": [0.15, -0.15], "O8": [0.04, -0.04], "O14": [0.03, -0.03], "O2": [0.15, -0.15], "O5": [0.17, -0.17], "O10": [0.04, -0.04], "O7": [0.04, -0.04], "O23": [0.12, -0.12], "O13": [0.13, -0.13]}, "with_spin_orbit": {"sizes_of_spin_moments_μB": {"Mn": 2.53, "O": {"from": 0.0, "to": 0.17}}}, "without_it_on_the_same_k_points": {"sizes_of_spin_moments_μB": {"Mn": 2.53, "O": {"from": 0.0, "to": 0.17}}}, "list_of_orders": [{"order": "spins opposed in all of the Mn–Mn pairs at 4.58 Å, all at 4.77 Å and all at 5.43 Å", "energy_meV_per_magnetic_atom": -9.2}, {"order": "spins opposed in all of the Mn–Mn pairs at 4.58 Å, none at 4.77 Å and all at 5.43 Å", "energy_meV_per_magnetic_atom": -4.8}, {"order": "spins opposed in all of the Mn–Mn pairs at 4.58 Å, 2/3 at 4.77 Å and 1/3 at 5.43 Å", "energy_meV_per_magnetic_atom": -1.5}, {"order": "parallel spins", "energy_meV_per_magnetic_atom": 0}, {"order": "the ground state's order (spins opposed in none of the Mn–Mn pairs at 4.58 Å, 1/3 at 4.77 Å and 1/3 at 5.43 Å)", "energy_meV_per_magnetic_atom": 5.7}]}, "ground_state": {"method": "r²SCAN+U", "program": "dft", "energy_above_hull_meV_per_atom": 87}, "notes_on_the_results": {"notes": ["By their coarse meshes of k-points, the list's energies can be several meV off.", "The crystal's relaxation began in space group R3 with 34 atoms in the primitive cell, and didn't keep that symmetry.", "The magnetic order is undecided, since the lowest states are too close to rank with confidence. One of them has a net moment of 1.0 μB per formula unit, and the values are for another. Spins are parallel out to 4.56 Å, and opposed in all of the Mn1–Mn3 pairs at 4.75 Å and in none at 4.78 Å. The spins form (110) layers 1.4 to 3.3 Å apart, three up and three down.", "This is the lowest state found from 26 collinear starts. The list's distances and energies, per Mn, are from rougher runs with fewer k-points, on the structure relaxed from parallel spins. With the two compared states relaxed and with the full k-points, this state lies 25 meV per Mn below parallel spins. The order that is lowest in the list ends 11.0 meV per Mn above this one. The list leaves out further states, from +0.1 up.", "This order ends lower than in the list, after a relaxation that shifts atoms by up to 0.20 Å.", "This order drops a symmetry axis through the Mn ions, whose partly filled d level can then take a filling of its orbitals that parallel spins may have missed. So its difference from parallel spins may not be a coupling of the spins, and the order is in doubt.", "The electrons with a U may settle in several states, and this is the lowest that a search found in this cell.", "The ground state's band edges weren't searched for again with spin–orbit coupling, so its gap with that may be too wide."]}}